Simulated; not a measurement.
{"film": "amorphous In–Ga–Zn oxide (In:Ga:Zn = 2:1:2)", "defect": "an oxygen vacancy", "method": "Plane-wave PAW DFT in VASP 6.6.1, with the potentials In_d, Ga_d_GW, Zn, O and H, at 450 eV, in a periodic amorphous cell of about 72 metal atoms, made self-consistent at the one k-point (¼, ¼, ¼). Each run begins with a rough one in PBEsol, which in a charged cell gives a BRMIX warning, as it starts from neutral atoms. Every run is a single point at a structure that r²SCAN relaxed in our DFT code, in a cell that a learned potential had quenched. A defect's structure is a minimum from a search about one site. It needn't be the lowest there, nor its charge the stable one. The cell has one defect for about 100 O, and a uniform background cancels any charge. Its O are matched to the perfect film's by the least movement, which also names any vacant site, and a distance from the defect is from the nearest of that site and its H. r²SCAN and LAK are meta-GGAs, and HSE06 is a screened hybrid. A quadrupole coupling, as NMR sees it, is C_Q = eQV_zz/h, where V_zz is the largest principal value in size of the electric field gradient at the nucleus, with the atoms at rest and no spin. η is that tensor's asymmetry, from 0 to 1, and near 1 the sign of C_Q means little. Q is 2.85783 for ²H, −25.58 for ¹⁷O, 772 for ¹¹⁵In, 107 for ⁷¹Ga and 122 for ⁶⁷Zn, in mb (Pyykkö, Mol. Phys. 116, 1328, 2018), the last good to 8%. The cores are frozen, so their polarisation is left out. The atoms described are any H, any hydroxyl's O, the nearest metal to any H on metal and, where electrons are trapped, the nearby metal or pair of metals whose spheres gain most s electrons in r²SCAN. Beside an H, those must also match the metals that hold the electrons in our DFT code. If that leaves no O or no metal, the most changed one is added, which is that within 4 Å whose 1s level the defect moves most, up or down. In, Ga and Zn count as bonded to O within 2.65, 2.35 and 2.5 Å, and to H within 2.45, 2.2 and 2.25, and H to O within 1.3.", "film's_making": "The film is modelled by 7 cubic, periodic and stoichiometric cells of 161 atoms, with no surface and no hydrogen of their own. A learned potential cooled each from a melt, at 10 K/ps from 1,900 to 700 K, at no pressure. 1 more of this film's cells was dropped for beginning to crystallise. r²SCAN relaxed the cells to zero pressure, though a cube keeps a shear stress of about 1 GPa, and aged them: it put a vacancy (neutral, and +2) or a proton at each O, or a hydride beside each metal atom, relaxed, undid that and relaxed again, and kept any form that was over 0.04 eV lower with no O–O or metal–metal bond. A wider search can still find lower ones. A sputtered or ALD film isn't made so, and its structure may differ.", "known_errors": "Against PySCF's r²SCAN with all electrons in 11 small molecules, the gradients at In, Ga and Zn were on average 10 to 12% too small with the usual potentials, and 2 to 4% with semicore ones, which free the next s and p shells. With either they were about 4% too small at O, and 3% too large at H. In four cells of amorphous InGaZnO₄, semicore potentials raised In's by 10%, Ga's by 9% and Zn's by 4%. No value here is corrected for that. In five defects' cells with the usual potentials, a cutoff of 600 eV or four k-points moved an element's in r²SCAN by under 1% on average. No larger cell was tried, and no second code has repeated a film.", "lab_check": "Against seven measured couplings of Zn, Ga and O in crystalline oxides and hydroxides, r²SCAN's median miss was 20%, which misses our bar of 15%, LAK's 20% and HSE06's 18%. r²SCAN's were 20 to 26% too small at three Ga, 43% at the one Zn, and up to 17% too large at three O. With semicore potentials, which we tried afterwards, its median miss was 18%. We found none at In or H, or in a film.", "series": "Quadrupole couplings: oxygen vacancies in amorphous In–Ga–Zn oxide (In:Ga:Zn = 2:1:2)", "cell": {"name": "cell 1, site 77", "atoms_with_no_defect": "In28 Ga14 Zn28 O91", "side_Å": 12.74, "film's_density_g/cm³": 6.03}, "charge": "0", "metals_about_the_vacant_site_in_the_perfect_film": "In3", "atoms_within_4_Å_of_the_defect_or_described_below,_by_their_numbers_in_this_cell,_xyz_in_Å": "the vacant site: 0.00 0.00 0.00; In 7: -1.13 1.01 1.06; In 18: 1.80 0.49 0.20; O 151: 1.95 -1.26 -0.99; In 13: 0.18 -2.38 -0.88; O 85: -1.47 -1.22 -1.91; O 70: -3.01 0.14 0.60; O 89: 1.82 2.38 -0.77; O 143: -0.95 -0.55 2.91; O 149: 1.99 0.66 2.34; In 3: -1.34 0.66 -2.88; O 82: 0.73 0.82 -3.18; O 150: -1.22 -3.11 0.41; Zn 61: -3.25 -0.77 -1.08; O 97: -0.57 2.17 2.83; O 152: -1.20 2.67 -2.27; Ga 35: 0.51 3.18 -1.85; In 26: 2.06 -0.74 -3.15; Zn 46: 1.39 2.54 2.60; O 126: -2.22 3.13 0.87; In 14: 0.96 -0.57 3.82", "about_this_form": ["In r²SCAN this form's highest filled level lies 0.3 to 0.7 eV under the conduction edge. "], "nuclei": [{"nucleus": "¹⁷O of atom 151", "is": "the most changed O within 4 Å", "neighbours_(and_how_many_O_each_metal_has)": "In at 2.09 Å (5 O), In at 2.12 Å (4 O), In at 2.23 Å (6 O), In at 2.47 Å (7 O)", "from_the_defect_Å": 2.52, "in_the_perfect_film": "In at 2.12 Å (5 O), In at 2.16 Å (6 O), In at 2.21 Å (6 O), In at 2.25 Å (7 O)", "moved_from_there_Å": 0.22, "in_the_perfect_film_in_r²SCAN": {"C_Q_MHz": 1.22, "η": 0.81}, "C_Q_MHz": {"r²SCAN": 2.49, "LAK": 2.25, "HSE06": 2.59}, "η": {"r²SCAN": 0.05, "LAK": 0.04, "HSE06": 0.04}}, {"nucleus": "¹¹⁵In of atom 7", "is": "a metal with a share of the trapped electrons", "neighbours": "O at 2.12, 2.19, 2.39 and 2.42 Å; nearest metal In at 3.10 Å", "from_the_defect_Å": 1.85, "in_the_perfect_film": "O at 2.07, 2.08, 2.12, 2.28 and 2.32 Å; nearest metal Zn at 3.18 Å", "moved_from_there_Å": 0.3, "s_electrons_gained_in_r²SCAN": 0.14, "in_the_perfect_film_in_r²SCAN": {"C_Q_MHz": 249, "η": 0.65}, "C_Q_MHz": {"r²SCAN": 254, "LAK": 261, "HSE06": 273}, "η": {"r²SCAN": 0.33, "LAK": 0.3, "HSE06": 0.33}}, {"nucleus": "¹¹⁵In of atom 18", "is": "a metal with a share of the trapped electrons", "neighbours": "O at 2.12, 2.13, 2.16 and 2.26 Å; nearest metal Zn at 3.07 Å", "from_the_defect_Å": 1.88, "in_the_perfect_film": "O at 2.09, 2.12, 2.12, 2.15 and 2.16 Å; nearest metal Zn at 3.00 Å", "moved_from_there_Å": 0.26, "s_electrons_gained_in_r²SCAN": 0.06, "in_the_perfect_film_in_r²SCAN": {"C_Q_MHz": -159, "η": 0.99}, "C_Q_MHz": {"r²SCAN": -67, "LAK": -61, "HSE06": -68}, "η": {"r²SCAN": 0.47, "LAK": 0.73, "HSE06": 0.65}}], "other_atoms_within_4_Å": {"columns": "the atom (and its neighbours), its distance from the defect in Å, C_Q in MHz in the perfect film in r²SCAN, the same here in r²SCAN, LAK and HSE06, and η here in r²SCAN", "rows": ["In 13 (5 O, was 6 O) 2.54 -235 -316 -312 -333 0.60", "O 85 (In2Zn2) 2.70 -1.60 -1.77 -1.59 -1.99 0.81", "O 70 (InZn2) 3.08 4.54 4.78 4.36 5.02 0.28", "O 89 (In2GaZn) 3.09 2.96 2.80 2.65 2.99 0.88", "O 143 (In3Zn) 3.11 2.04 1.68 1.55 1.87 0.46", "O 149 (In2Zn2) 3.14 -2.09 -1.96 -1.86 -2.15 0.34", "In 3 (5 O) 3.25 191 178 176 188 0.40", "O 82 (In2Zn) 3.37 -3.00 -3.15 -2.88 -3.39 0.29", "O 150 (In2Ga) 3.37 4.06 3.66 3.39 3.82 0.87", "Zn 61 (4 O) 3.51 17.1 16.6 16.9 17.1 0.42", "O 97 (In2Zn2) 3.61 3.67 2.83 2.69 2.96 0.28", "O 152 (InGaZn) 3.71 4.00 3.86 3.57 4.04 0.71", "Ga 35 (4 O) 3.71 -17.3 -18.0 -18.1 -18.9 0.35", "In 26 (6 O) 3.84 -278 -296 -295 -313 0.74", "Zn 46 (4 O) 3.89 25.3 25.2 25.4 25.3 0.76", "O 126 (In3Zn) 3.94 -2.91 -2.50 -2.36 -2.67 0.31", "In 14 (5 O) 3.98 -259 -262 -259 -275 0.73"]}, "run_times": ["r²SCAN ground state, with core levels and field gradients, in VASP, 2 runs (160 to 161 atoms): 555 to 667 s each on 16 vCPUs (AMD EPYC, Intel Xeon).", "LAK ground state, with core levels and field gradients, in VASP (160 atoms): 755 s on 16 vCPUs (Intel Xeon).", "HSE06 ground state, with core levels and field gradients, in VASP (160 atoms): 4,024 s on 16 vCPUs (AMD EPYC)."]}